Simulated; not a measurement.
{"material": "amorphous Ge₂₈As₂₇Te₂₆S₁₉", "family": "infrared chalcogenide glasses", "design": {"base": "Ge", "second": "As", "second_percent": 27, "third": "S", "third_percent": 19, "fourth": "Te", "fourth_percent": 26}, "nominal_atomic_percent": {"As": 27.0, "Ge": 28.0, "S": 19.0, "Te": 26.0}, "method": "One cell of this glass, which learned potentials quenched from the melt and DFT then relaxed. One cell's values scatter about the glass's. The melts were cooled under a load, which was chosen to bring six trial glasses near their measured densities. So fast a quench leaves more disorder than a real glass has, and the composition may really crystallise or unmix. VASP then calculated the cells in r²SCAN+rVV10 at one k-point, without spin. A cell counts as relaxed if no force is over 0.15 eV/Å. A learned potential proposes how the ions follow a strain or a field, and directions in which it slides are pinned. That can leave one cell's modulus a fifth too high. The moduli are Voigt's averages, an upper bound. Neighbours are counted within 0.4 Å of the sum of their covalent radii but not across four-membered rings, and their means are over the atoms. The mean bond length averages each kind of bond's median. The formation energy is from the elements' crystals and molecules, whose runs had their own cutoff and k-meshes, with no correction. The electrons' responses are plain r²SCAN's. The spectrum is of independent electrons on a finer mesh, with the empty bands raised by HSE06's shift. Tauc's line is fitted where α is 100,000 to 400,000 per cm. The index is at 1550 nm, from that spectrum alone. The index leaves out the defects' absorption, below the Tauc gap or under 0.25 eV in r²SCAN. A nearly gapless cell's index can be a fifth from the others'.", "check_against_measurements": {"summary": "Against measurements on chalcogenide films and glasses, this method's mean error, and its root-mean-square error in a change, were: density 3% low and 4% (32 cases, and 1 with no value); Young's modulus 14% low and 20% (32 cases); index 7% high and 11% (18 cases); dielectric constant κ 4% high and 24% (8 cases, and 2 with no value); Tauc gap 22% low and 29% (27 cases). Over amorphous materials of all sorts, they were 1% high and 2% for 50 bond lengths, and 1% high and 13% for 53 coordination numbers. Between like materials the Tauc gap did no better than predicting no change. There were too few cases to judge dielectric constant κ. No formation energy or thermal conductivity was compared.", "properties": {"density": {"bar": "met", "least_change_taken_as_resolved": "10%"}, "Young's modulus": {"bar": "missed, with an error in a change of 20%, against a bar of 13% and 44% for predicting no change", "least_change_taken_as_resolved": "22%"}, "refractive index": {"bar": "missed, with an error in a change of 11%, against a bar of 3.5% and 22% for predicting no change", "least_change_taken_as_resolved": "13%"}, "mean bond length": {"bar": "missed, with an error in a change of 2.7% among films, against a bar of 2% and 22% for predicting no change", "least_change_taken_as_resolved": "4%"}, "mean coordination number": {"bar": "missed, with an error in a change of 13% (15% among films), against a bar of 10% and 69% for predicting no change", "least_change_taken_as_resolved": "17%"}}, "failed": {"Tauc gap, between like materials": "an error in a change of 29%, against a bar of 9% and 24% for predicting no change"}}, "atoms_in_the_cell": {"As": 28, "Ge": 29, "S": 20, "Te": 27}, "density_g_per_cm3": 4.546, "youngs_modulus_gpa": 25.283, "mean_coordination": 2.846, "mean_bond_length_angstrom": 2.484, "formation_energy_ev_per_atom": -0.013, "static_dielectric_constant": 15.593, "refractive_index": 3.609, "tauc_gap_ev": 0.671, "bulk_modulus_gpa": 17.773, "shear_modulus_gpa": 10.01, "electronic_dielectric_constant": 10.966, "hse06_gap_between_levels_at_gamma_ev": 0.838, "failures": [], "structure_from_the_learned_potential": {"cubic_cell_side_angstrom": 14.384, "positions_angstrom": {"As": [[2.108, 8.669, 12.566], [10.155, 12.342, 13.264], [8.048, 1.199, 3.51], [1.261, 12.105, 4.16], [13.571, 9.229, 5.012], [9.333, 10.913, 5.465], [1.738, 3.699, 3.832], [1.862, 12.494, 14.256], [2.347, 4.016, 9.839], [7.753, 9.289, 6.547], [8.588, 11.306, 11.638], [7.258, 3.358, 4.392], [4.395, 4.076, 6.554], [2.174, 3.424, 7.486], [1.534, 9.589, 4.241], [7.8, 5.679, 0.941], [8.566, 0.119, 5.766], [9.636, 9.21, 3.253], [2.878, 0.648, 2.399], [7.627, 7.885, 4.526], [1.507, 0.559, 0.335], [4.889, 14.205, 1.237], [9.457, 8.378, 13.279], [13.644, 8.452, 7.415], [3.672, 3.005, 2.445], [2.405, 9.842, 6.525], [5.422, 8.662, 3.808], [11.901, 10.143, 1.903]], "Ge": [[0.706, 1.343, 10.73], [8.62, 8.018, 1.17], [13.404, 1.635, 3.399], [11.114, 10.131, 13.957], [4.908, 2.68, 4.586], [5.423, 1.453, 11.182], [4.081, 7.762, 11.359], [3.322, 12.991, 12.344], [7.894, 2.377, 6.575], [7.793, 13.253, 10.414], [13.604, 11.665, 5.468], [9.85, 8.396, 7.387], [4.689, 11.313, 10.32], [9.653, 4.313, 9.274], [1.005, 5.036, 14.0], [1.16, 5.446, 6.455], [6.041, 14.14, 3.381], [4.323, 6.102, 0.081], [11.789, 0.108, 12.576], [12.949, 0.177, 7.005], [12.145, 1.913, 14.373], [12.353, 6.364, 7.068], [13.087, 7.722, 13.405], [5.892, 2.801, 7.997], [9.075, 2.051, 1.227], [10.989, 0.309, 5.463], [8.009, 10.809, 2.293], [10.945, 1.26, 10.509], [6.161, 4.475, 9.773]], "S": [[10.388, 6.643, 6.101], [6.868, 9.483, 0.916], [11.343, 2.088, 4.127], [11.052, 10.185, 6.709], [4.873, 0.499, 5.171], [13.43, 12.458, 7.593], [9.813, 3.344, 7.279], [9.632, 3.002, 11.079], [5.143, 11.652, 12.474], [5.99, 3.537, 11.767], [12.842, 9.786, 12.582], [2.687, 12.331, 10.278], [3.608, 0.873, 12.378], [1.068, 7.196, 7.878], [7.136, 0.28, 11.997], [13.454, 4.923, 5.807], [7.976, 5.792, 9.549], [3.171, 4.394, 13.541], [4.724, 9.166, 9.741], [4.946, 1.082, 9.032]], "Te": [[12.984, 2.026, 8.891], [13.512, 14.265, 1.375], [9.573, 14.249, 8.813], [13.934, 13.41, 11.599], [10.97, 6.277, 13.037], [6.327, 11.614, 4.164], [3.965, 5.969, 9.362], [13.889, 3.057, 12.556], [6.501, 2.447, 0.714], [5.56, 5.872, 2.425], [0.495, 6.71, 11.747], [9.692, 4.532, 2.23], [12.019, 5.386, 9.487], [2.612, 7.979, 0.635], [0.502, 0.87, 5.393], [4.565, 8.424, 6.262], [6.351, 12.153, 8.55], [2.306, 6.207, 4.209], [3.752, 11.723, 1.506], [3.071, 12.338, 6.043], [10.425, 11.072, 9.826], [11.634, 12.653, 3.994], [8.843, 13.004, 1.088], [14.081, 3.836, 2.21], [13.357, 8.01, 1.64], [6.086, 7.022, 12.774], [10.665, 8.312, 9.879]]}}, "structure_relaxed_by_dft": {"cubic_cell_side_angstrom": 14.468, "positions_angstrom": {"As": [[2.271, 8.702, 12.667], [10.095, 12.547, 13.335], [8.109, 1.611, 3.41], [1.124, 12.077, 4.051], [13.53, 9.229, 4.956], [8.499, 10.504, 6.028], [1.929, 3.717, 3.847], [1.825, 12.618, 14.399], [2.389, 4.096, 9.847], [7.554, 8.754, 7.514], [8.802, 11.366, 11.559], [7.341, 3.69, 4.497], [4.46, 4.125, 6.53], [2.245, 3.495, 7.492], [1.484, 9.62, 4.52], [7.933, 5.79, 0.927], [8.512, 0.296, 5.631], [9.933, 9.259, 2.819], [2.915, 0.679, 2.482], [7.625, 8.324, 5.077], [1.495, 0.618, 0.417], [4.829, 14.365, 1.134], [9.522, 8.52, 13.163], [13.585, 8.466, 7.364], [3.817, 3.033, 2.42], [2.18, 10.27, 6.804], [5.308, 9.055, 4.412], [11.867, 10.305, 1.665]], "Ge": [[0.72, 1.237, 10.743], [8.676, 8.172, 0.966], [13.511, 1.665, 3.428], [11.151, 10.333, 13.766], [5.061, 2.725, 4.58], [5.463, 1.371, 11.156], [4.254, 7.688, 11.561], [3.304, 13.014, 12.469], [7.95, 2.496, 6.583], [7.793, 13.263, 10.411], [13.473, 11.695, 5.353], [9.927, 8.196, 7.542], [4.766, 11.259, 10.582], [9.834, 4.24, 9.38], [0.99, 4.95, 14.063], [1.218, 5.536, 6.45], [6.351, 14.381, 3.059], [4.379, 5.977, 0.177], [11.804, 14.333, 12.566], [12.911, 0.105, 6.968], [12.128, 1.789, 14.267], [12.439, 6.282, 7.075], [13.268, 7.948, 13.453], [5.959, 2.865, 8.018], [9.392, 2.252, 1.238], [10.952, 0.335, 5.423], [8.011, 10.861, 2.371], [10.927, 1.051, 10.511], [6.241, 4.507, 9.821]], "S": [[10.401, 6.448, 6.218], [6.855, 9.54, 0.955], [11.453, 2.119, 4.115], [10.7, 9.964, 6.369], [5.188, 0.53, 5.056], [13.335, 12.436, 7.5], [9.945, 3.224, 7.396], [9.823, 2.913, 11.185], [5.188, 11.782, 12.705], [5.955, 3.466, 11.775], [12.983, 9.964, 12.519], [2.66, 12.023, 10.501], [3.555, 0.804, 12.258], [1.057, 7.38, 7.763], [7.162, 0.202, 12.029], [13.614, 4.893, 5.812], [8.176, 5.73, 9.707], [3.177, 4.305, 13.709], [5.322, 9.138, 10.228], [5.034, 1.075, 8.986]], "Te": [[12.99, 1.832, 8.977], [13.552, 14.382, 1.392], [9.392, 14.416, 8.729], [14.055, 13.43, 11.615], [11.171, 6.472, 13.112], [6.137, 11.631, 4.119], [3.977, 6.066, 9.441], [14.02, 2.989, 12.598], [6.877, 2.457, 0.48], [5.725, 5.936, 2.423], [0.58, 6.83, 11.836], [9.911, 4.777, 2.197], [12.204, 5.364, 9.534], [2.768, 7.975, 0.647], [0.459, 0.864, 5.445], [4.461, 9.026, 6.866], [6.202, 12.189, 8.662], [2.441, 6.249, 4.216], [3.8, 11.909, 1.514], [2.993, 12.569, 5.828], [10.503, 11.145, 9.626], [11.371, 12.653, 4.032], [8.462, 13.246, 1.491], [14.348, 3.828, 2.214], [13.593, 8.312, 1.586], [6.189, 6.765, 12.96], [11.058, 8.397, 9.877]]}}, "run_times": ["melt and quench on a learned NEP in LAMMPS, and an anneal on PET-MAD-S 1.6, 6 runs (96 to 104 atoms): 1,545 to 1,751 s each on 4 vCPUs (AMD EPYC).", "r²SCAN+rVV10 relaxation in VASP, 6 runs (96 to 104 atoms): 631 to 1,416 s each on 16 vCPUs (AMD EPYC).", "r²SCAN response to a field in VASP, 4 runs (96 to 104 atoms): 2,117 to 4,062 s each on 16 vCPUs (AMD EPYC).", "r²SCAN+rVV10 force constants in VASP, 3 runs (96 to 104 atoms): 478 to 1,087 s each on 16 vCPUs (AMD EPYC, Intel Xeon).", "r²SCAN+rVV10 elastic constants in VASP, 6 runs (96 to 104 atoms): 954 to 1,570 s each on 16 vCPUs (AMD EPYC, Intel Xeon).", "HSE06 levels in VASP, 4 runs (96 to 104 atoms): 180 to 207 s each on 16 vCPUs (AMD EPYC).", "r²SCAN optical spectrum in VASP, 4 runs (96 to 104 atoms): 311 to 673 s each on 16 vCPUs (AMD EPYC, Intel Xeon)."]}